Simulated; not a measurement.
{"formula": "ZnCO3", "space_group": "R-3c", "property": "a first look at the mean thermal expansion and, from orthorhombic up, each axis's", "method": {"name": "quasi-harmonic phonons in a learned potential, starting from the crystal as relaxed in r²SCAN", "program": "the learned potential PET-MAD", "settings": {"potential": "PET-MAD"}, "run_in": "PET-MAD", "by_quantity": ["bulk modulus: PET-MAD, Reuss's bound at 300 K, on a structure that the potential relaxed and DFT didn't", "Grüneisen parameter: PET-MAD, quasi-harmonic to first order, on a structure that the potential relaxed and DFT didn't, at 300 K", "heat capacity: PET-MAD, quasi-harmonic to first order, at constant pressure, on a structure that the potential relaxed and DFT didn't, at 300 K", "linear thermal expansion: PET-MAD, quasi-harmonic to first order, on a structure that the potential relaxed and DFT didn't, at 300 K; a mean over directions"], "in_general": "The potential, not DFT, relaxes the crystal, whose phonons are calculated with it pulled and pushed. Grüneisen's relation gives the expansion, at the volume of 0 K. A potential's phonons can change erratically with strain. Which axis expands most is often wrong. The potential gives the forces and stresses. Our own scripts relax the crystal and take its compliance and force constants by finite differences, phonopy interpolates those, and the scripts sum over the modes.", "caveats": ["The phonons are on a dense mesh, with the crystal pulled and pushed a little. The axes are those of its cell in R-3c, with a = 4.65 and c = 14.95 Å. The values along them are very unsure: the length of our pulls alone can part two equivalent directions by 10 × 10⁻⁶/K, as it did when hcp Zr was treated as orthorhombic. It leaves out electrons, spins, defects, melting and other changes of phase, and any anharmonicity beyond the modes' shift with strain.", "This first-order formula was chosen here over the full quasi-harmonic one because it matched measured expansions better, and this crystal may have been among those compared."]}, "values": {"mean_linear_thermal_expansion_at_300_K_by_a_learned_potential_in_10⁻⁶/K": 12.5, "mean_linear_thermal_expansion_from_300_to_1000_K_by_a_learned_potential_in_10⁻⁶/K": null, "mean_Grüneisen_parameter_at_300_K_by_a_learned_potential": 1.61, "thermal_pressure_coefficient_at_300_K_by_a_learned_potential_in_MPa/K": 4.47, "Reuss_bulk_modulus_at_300_K_by_a_learned_potential_in_GPa": "116.1 (and 123.1 at 0 K without vibrations)", "heat_capacity_at_constant_pressure_at_300_K_by_a_learned_potential_in_J/(K·mol_of_atoms)": 16.1, "thermal_expansion_along_a_at_300_K_by_a_learned_potential_in_10⁻⁶/K": 4.0, "thermal_expansion_along_b_at_300_K_by_a_learned_potential_in_10⁻⁶/K": 4.0, "thermal_expansion_along_c_at_300_K_by_a_learned_potential_in_10⁻⁶/K": 29.5}, "structure": {"cell": {"a": 4.651, "c": 14.962}, "sites": [["Zn", "6b", 0, 0, 0], ["C", "6a", 0, 0, 0.25], ["O", "18e", 0.2763, 0, 0.25]], "relaxed_in": "r²SCAN", "starting_structure": "a measured one from the Crystallography Open Database"}, "notes_on_the_results": {"notes": ["Thermal expansion, quasi-harmonic to first order, in the learned potential PET-MAD, which learned r²SCAN. The potential itself relaxed the crystal, to 9.34 Å³ per atom, and every value here is for that structure, which DFT didn't relax. The phonons are on a dense mesh, with the crystal pulled and pushed a little. The axes are those of its cell in R-3c, with a = 4.65 and c = 14.95 Å. The values along them are very unsure: the length of our pulls alone can part two equivalent directions by 10 × 10⁻⁶/K, as it did when hcp Zr was treated as orthorhombic. It leaves out electrons, spins, defects, melting and other changes of phase, and any anharmonicity beyond the modes' shift with strain.", "At 300 K the mean linear coefficient is 12.5 × 10⁻⁶/K: 4.0 across c and 29.5 along c. The mean coefficient is 6.3 at 100 K, 10.9 at 200 K, 13.3 at 400 K and 13.8 at 500 K. By 700 K its length along an axis has changed by over 1.7%, beyond which this first-order theory isn't trusted. At face value, and if the crystal stays solid, it gives an average of 14.1 from 300 to 1000 K, which isn't counted as a result. The modes and the stiffness are kept as at 0 K, so a real crystal's coefficient usually rises further when hot.", "At 300 K the coefficient is the mean Grüneisen parameter, 1.61, times the heat capacity, 2.78 J/(K cm³), over three times the bulk modulus, 118.9 GPa by Reuss's bound, all at the volume that zero-point motion gives at 0 K. The first two multiply to the thermal pressure coefficient, by which the pressure rises at fixed volume: 4.47 MPa/K.", "The lowest third of the modes, at 162 cm⁻¹ on average and with 55% of their kinetic energy on Zn, have a Grüneisen parameter of 1.69, and add 6.6 × 10⁻⁶/K to the mean coefficient. For the middle third (380 cm⁻¹, 87% on O) those are 1.84 and 5.7, and for the highest (1098 cm⁻¹, 54% on O) 0.27 and 0.2.", "If the cell were held, the thermal pressure would grow by 3.73 across c and 4.99 along c, in MPa/K. The compliances that turn that into strain, at the volume of 0 K, are S₁₁ + S₁₂ = 3.70, S₁₃ = −1.96 and S₃₃ = 8.86 per TPa.", "Zero-point motion changes the static crystal's volume by +1.05%, and warming to 300 K by a further +0.70%. That takes the bulk modulus from the static crystal's 123.1 GPa to 116.1. The heat capacity at 300 K is 15.8 J/(K·mol of atoms) at constant volume, and 16.1 at constant pressure."]}, "run_times": {"this_calculation": ["The learned potential PET-MAD, relaxation (10 atoms): 22 s on 4 vCPUs (AMD EPYC).", "The learned potential PET-MAD, relaxation, and quasi-harmonic phonons in supercells (10-atom unit cell): 2.1 min on 4 vCPUs (AMD EPYC).", "Together these used 9.9 vCPU-minutes."]}}